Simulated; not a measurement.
{"formula": "Ba5Hf4S13", "space_group": "I4/mmm", "property": "Seebeck coefficient against doping and temperature", "of": {"carriers": "electrons"}, "method": {"name": "Boltzmann equation at a constant relaxation time, on r²SCAN's bands with spin–orbit coupling and without rVV10", "program": "The DFT code and BoltzTraP2 26.3.1", "known_error": "In our tests on 18 doped crystals with gaps under 1 eV in r²SCAN, it missed 76 measured coefficients by 24 μV/K in the median, and nine in ten by under 100. Our checks add no k-points between the lines that a note describes, so a value can occasionally be off by several times what they show, above all where many bands cross near an edge, as in a supercell."}, "notes": ["Each mass is that of one parabolic band with as many electrons and the same conductivity or Seebeck coefficient. Those are of the electrons alone, and count the undoped crystal's own among them.", "While one sign of carrier conducts, the coefficient depends on how the relaxation time changes with energy, and not on its length. The second set of values has scattering in proportion to the density of states, which in doped crystals missed measurements by more, nearly always falling short, and sometimes had the wrong sign.", "Doping only moves the Fermi level in the static crystal's bands, which is crude at 10²¹ per cm³. Phonon drag and polarons are left out, and whether the crystal can be so doped or so heated isn't calculated."], "caution": "Some of these results are doubtful; see the notes after them.", "structure": {"cell": {"a": 4.965, "c": 45.407}, "sites": [["Ba", "2a", 0, 0, 0], ["Ba", "4e", 0, 0, 0.1072], ["Ba", "4e", 0, 0, 0.211], ["Hf", "4e", 0, 0, 0.3339], ["Hf", "4e", 0, 0, 0.4449], ["S", "2b", 0, 0, 0.5], ["S", "4e", 0, 0, 0.2792], ["S", "4e", 0, 0, 0.3903], ["S", "8g", 0, 0.5, 0.0546], ["S", "8g", 0, 0.5, 0.1632]], "relaxed_in": "r²SCAN+rVV10", "starting_structure": "a calculated one from the Materials Project"}, "values": {"net_doping_per_cm3": [1e+18, 1e+19, 1e+20, 1e+21], "seebeck_coefficient_microvolt_per_K": {"300 K": [-418, -221, -56, null], "600 K": [-486, -289, -110, null], "900 K": [-468, -336, -153, null]}, "seebeck_coefficient_with_scattering_by_density_of_states_microvolt_per_K": {"300 K": [-406, -211, -36, null], "600 K": [-465, -266, -73, null], "900 K": [-474, -298, -103, null]}, "seebeck_coefficient_by_axis_microvolt_per_K": {"a": {"300 K": [-419, -222, -56, null], "600 K": [-486, -289, -109, null], "900 K": [-469, -336, -152, null]}, "c": {"300 K": [-316, -118, -9, null], "600 K": [-498, -332, -464, null], "900 K": [-311, -640, -470, null]}}, "conductivity_over_relaxation_time_1e18_per_ohm_m_s": {"300 K": [0.095, 0.95, 8.6, null], "600 K": [0.09, 0.9, 8.4, null], "900 K": [0.11, 0.85, 8.0, null]}, "conductivity_over_relaxation_time_by_axis_1e18_per_ohm_m_s": {"a": {"300 K": [0.14, 1.4, 13, null], "600 K": [0.14, 1.3, 13, null], "900 K": [0.16, 1.3, 12, null]}, "c": {"300 K": [0.00037, 0.0027, 0.0041, null], "600 K": [0.00018, 0.0016, 0.015, null], "900 K": [0.00075, 0.0043, 0.071, null]}}, "undoped_seebeck_coefficient_microvolt_per_K": {"600 K": -563, "900 K": -376}, "undoped_seebeck_coefficient_with_scattering_by_density_of_states_microvolt_per_K": {"600 K": -790, "900 K": -527}, "undoped_seebeck_coefficient_by_axis_microvolt_per_K": {"a": {"600 K": -569, "900 K": -378}, "c": {"600 K": 747, "900 K": 267}}, "undoped_conductivity_over_relaxation_time_1e18_per_ohm_m_s": {"600 K": 0.0018, "900 K": 0.056}, "undoped_conductivity_over_relaxation_time_by_axis_1e18_per_ohm_m_s": {"a": {"600 K": 0.0027, "900 K": 0.083}, "c": {"600 K": 2.4e-05, "900 K": 0.00074}}, "undoped_carriers_of_each_sign_per_cm3": {"600 K": 1.7e+16, "900 K": 5.5e+17}, "fermi_level_above_the_conduction_band_bottom_eV": {"300 K": [-0.07, 0.0, 0.14, null], "600 K": [-0.18, -0.05, 0.13, null], "900 K": [-0.29, -0.13, 0.1, null]}, "conductivity_mass_in_electron_masses": {"300 K": [0.3, 0.3, 0.33, null], "600 K": [0.31, 0.31, 0.34, null], "900 K": [0.33, 0.33, 0.35, null]}, "seebeck_mass_in_electron_masses": {"300 K": [0.56, 0.54, 0.41, null], "600 K": [0.47, 0.47, 0.43, null], "900 K": [0.46, 0.46, 0.45, null]}, "highest_power_factor_over_relaxation_time_1e10_W_per_m_K2_s": {"300 K": 5.0, "600 K": 11, "900 K": 20}, "doping_at_that_power_factor_per_cm3": {"300 K": 2e+19, "600 K": 5e+19, "900 K": 8e+20}, "seebeck_coefficient_at_that_power_factor_microvolt_per_K": {"300 K": -167, "600 K": -157, "900 K": -67}, "with_a_coefficient_of_at_least_100_microvolt_per_K": {"highest_power_factor_over_relaxation_time_1e10_W_per_m_K2_s": {"900 K": 19}, "doping_at_that_power_factor_per_cm3": {"900 K": 1e+20}, "seebeck_coefficient_at_that_power_factor_microvolt_per_K": {"900 K": -138}}, "gap_of_these_bands_eV": 0.91}, "ground_state": {"method": "r²SCAN+rVV10", "program": "dft", "energy_above_hull_meV_per_atom": 14, "magnetic_order": "none"}, "notes_on_the_results": {"notes": ["The undoped crystal's own electrons and holes change the coefficient by 10 μV/K or more up to 10¹⁸ per cm³ at 900 K, and the second set's often at heavier doping and lower temperature too. Those values hang on the gap, and on giving electrons and holes the same relaxation time. r²SCAN usually makes a gap too narrow. HSE06 gives these bands a gap of 1.37 eV.", "The bands have a gap of 0.91 eV, against a gap of 0.93 eV without spin–orbit coupling.", "The sums count the calculated bands' states within 1.2 eV of the band edges, with BoltzTraP2's limit on the Fermi function's argument (fd._FD_XMAX) set to 60. For the second set, our script finds the mean squared velocity at each energy in bins of 0.005 meV, on up to eight randomly shifted k-meshes.", "BoltzTraP2 interpolated the bands from 510 k-points that symmetry leaves distinct, and misses further points near the edges by about 1 meV. The crystal's lattice planes lie up to 22.7 Å apart, so each k-point near a band edge was put on a line of 16 across the zone, at right angles to those planes. As a check, the sums were repeated with lines of half as many, and with a Fourier series that is smoother from one line to the next, each time with other random shifts. That changes the given tables of Seebeck coefficients and conductivities by 2% or less, with a coefficient's size taken as at least 86 μV/K and at most 500.", "The undoped values hang on the gap, and the coefficient above all on the assumption that electrons and holes have the same relaxation time. At 600 K they hold only for a perfect crystal, since a real one's defects can outnumber so few carriers. At 300 K so few carriers cross the gap that they aren't given.", "A null Seebeck coefficient at one doping is where the Fermi level would lie over 0.5 eV beyond the gap, which wasn't calculated.", "The values without an axis are for grains of all orientations side by side. It can conduct under 5% as well along c as it does at best, so the coefficient there is of little use, and a few carriers of the other sign can set it.", "The highest power factor is sought among the dopings of 10¹⁷ to 10²¹ per cm³ that give the coefficient the carriers' own sign, and leave the Fermi level within 0.5 eV of the gap. At 900 K it is still rising at one of those limits. At 900 K its coefficient is under 100 μV/K in size, so the carriers' own conduction of heat would leave a poor thermoelectric.", "The remaining notes are on the crystal's structure and ground state.", "At its size, the gap in r²SCAN+rVV10 is typically 20 to 40% too narrow, by our tests, and can be under half the real one."]}, "run_times": {"this_property": ["r²SCAN single point, 2 runs (22 atoms): 17 s (25 k-points) and 24 s (81 k-points) on 4 vCPUs (AMD EPYC).", "r²SCAN single point with band energies, 2 runs (22 atoms, 49 k-points): 10 s (bands at 11 k-points) and 16 s (bands at 45 k-points) on 16 vCPUs (AMD EPYC).", "r²SCAN+SOC single point with band energies, 4 runs (22 atoms, 49 k-points): from 27 s (bands at 3 k-points) to 2.0 min (bands at 86 k-points) on 16 vCPUs (Intel Xeon), summing to 4.2 min.", "r²SCAN+SOC single point with band energies, 3 runs (22 atoms, 49 k-points): from 2.9 min to 5.8 min (both of those: bands at 138 k-points) on 16 vCPUs (Intel Xeon), summing to 14 min.", "BoltzTraP2, band interpolation and Boltzmann transport, 3 runs (22 atoms, 20 bands): from 16 s (285 irreducible k-points) to 44 s (510 irreducible k-points) on 4 vCPUs (Intel Xeon), summing to 96 s.", "Together these used 5.0 vCPU-hours."]}}